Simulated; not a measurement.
{"formula": "TaVSe4", "space_group": "C2/m", "property": "magnetic ground state among collinear orders", "method": {"name": "r²SCAN+rVV10", "program": "dft", "known_error": "On metals of V to Ni other than oxides and halides in our tests, it told rightly whether a magnet has a net moment or is an antiferromagnet in 82 of 96, made strong magnets' net moments 14% too large on average, and gave moments to 13 of 22 that have no magnetic order. Its competing phases and elements may have used any of our builds. Put on one zero, their energies agreed within 0.13 meV per atom in nine of ten, but about one magnetic run in fifty ended in another state."}, "notes": ["The moments are spins alone, and a site's is that within a sphere whose radius is about 0.4 of its atom's shortest bond.", "A label such as Se1 counts that element's sites, in the structure's order.", "The values with spin–orbit coupling rest on a further run, with no atom moved and the spins started along c. All the others leave it out.", "Plain r²SCAN's moments in the antiferromagnetic metals that we tested were about right where the measured ones are large, but 1 to 2 μB too high where those are about 2 μB or less. Plain r²SCAN also gives moments, small or large, to many metals that have no magnetic order.", "Without a U, r²SCAN+rVV10 can turn an insulating sulfide or selenide with moments into a metal, as r²SCAN did GaV₄S₈ in our tests, though most such metals had no gap in HSE06 either."], "caution": "Some of these results are doubtful; see the notes after them.", "structure": {"cell": {"a": 13.8, "b": 3.474, "c": 6.067, "beta": 115.69}, "sites": [["Ta", "2a", 0, 0, 0], ["V", "2d", 0, 0.5, 0.5], ["Se", "4i", 0.125, 0, 0.4605], ["Se", "4i", 0.3721, 0, 0.0441]], "relaxed_in": "r²SCAN+rVV10", "starting_structure": "a calculated one from the Alexandria database"}, "values": {"magnetic_order": "antiferromagnetic", "kind_of_order_is_decided_in_this_method": true, "net_moment_μB_per_formula_unit": 0.0, "site_moments_μB": {"V": [1.59, -1.59], "Se1": [0.05, -0.05]}, "with_spin_orbit": {"sizes_of_spin_moments_μB": {"V": 1.58}}, "without_it_on_the_same_k_points": {"sizes_of_spin_moments_μB": {"V": 1.58}}, "list_of_orders": [{"order": "the ground state's order (spins opposed in none of the V–V pairs at 3.48 Å, all at 6.09 Å and half at 7.13 Å)", "energy_meV_per_magnetic_atom": -15.4}, {"order": "spins opposed in none of the V–V pairs at 3.48 Å, none at 6.09 Å and all at 7.13 Å", "energy_meV_per_magnetic_atom": -2.4}, {"order": "parallel spins", "energy_meV_per_magnetic_atom": 0}, {"order": "spins opposed in half of the V–V pairs at 3.48 Å, none at 6.09 Å and 3/4 at 7.13 Å", "energy_meV_per_magnetic_atom": 27}, {"order": "spins opposed in all of the V–V pairs at 3.48 Å, none at 6.09 Å and half at 7.13 Å", "energy_meV_per_magnetic_atom": 29}]}, "ground_state": {"method": "r²SCAN+rVV10", "program": "dft", "energy_above_hull_meV_per_atom": 2}, "notes_on_the_results": {"notes": ["By their coarse meshes of k-points, the list's energies can be several meV off.", "Spins are parallel out to 3.47 Å, and opposed in all of the V–V pairs at 6.07 Å and in none at 6.95 Å. The spins form alternating (001) layers, 5.5 Å apart.", "This is the lowest state found from 13 collinear starts. The list's distances and energies, per V, are from rougher runs with fewer k-points, on the structure relaxed from parallel spins. With the two compared states relaxed and with the full k-points, this state lies 17.2 meV per V below parallel spins. The list leaves out further states, from +64 up."]}}